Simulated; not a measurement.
{"formula": "EuNi2As2", "space_group": "I4/mmm", "property": "phonon spectrum", "method": {"name": "harmonic phonons by finite displacements in r²SCAN", "program": "The DFT code for the forces and phonopy 4.13 for the interpolation, with our own scripts for the force constants and sums", "known_error": "In our tests on crystals that r²SCAN makes magnetic metals, the highest optical frequency at Γ, without any longitudinal shift, was typically 4% from the measured one and at worst 19% (12 crystals), but it gave a stable ferromagnet (hcp Co) a large imaginary mode in two programs."}, "notes": ["The force constants are from frozen waves at 9 distinct wavevectors, on a superlattice that is at least 11 Å across.", "The electrons are smeared by 0.15 eV, which weakens any anomaly that comes from the Fermi surface.", "The sums over the modes are given whether or not the crystal survives to each temperature, and leave out anharmonicity, thermal expansion, the electrons' part and the spins' part.", "The k-points can move a metal's low modes far: in our tests a denser mesh raised one by half in one metal, and made a large imaginary one real in another.", "An instability that the Fermi surface causes between the calculated wavevectors could be missed, as could a weak one to a uniform strain.", "The Debye temperature is that of a Debye spectrum with the same mean frequency, and can lie far from the usual one, which rests on the sound waves.", "The dispersion's lines are in the reciprocal axes of the conventional cell, and run from Γ up to the wave that doubles the primitive cell. A point with * is interpolated, which is least sure for the lowest branches, and can make a real mode imaginary.", "Wavevectors q are in the reciprocal axes of the conventional cell.", "The remaining notes are on the crystal's structure and ground state.", "r²SCAN puts Eu's filled 4f levels too high, which narrows the gap of a compound of divalent Eu or closes it, and its volume can be 5% too small.", "r²SCAN can choose the wrong magnetic order in a metal."], "structure": {"cell": {"a": 4.08, "c": 10.107}, "sites": [["Eu", "2a", 0, 0, 0], ["Ni", "4d", 0, 0.5, 0.25], ["As", "4e", 0, 0, 0.3651]], "relaxed_in": "r²SCAN", "starting_structure": "a calculated one from the Materials Project"}, "values": {"has_imaginary_modes": false, "highest_frequency_cm-1": 239, "optical_frequencies_at_gamma_cm-1": [35, 35, 113, 113, 118, 145, 190, 206, 230, 230, 239, 239], "frequencies_at_zone_boundary_cm-1": {"q = (0, 0, 1)": [45, 45, 70, 70, 92, 92, 93, 99, 161, 172, 219, 231, 231, 237, 237], "q = (1/2, 0, 1/2)": [47, 60, 79, 87, 87, 99, 129, 142, 146, 203, 208, 218, 221, 232, 233], "q = (1/2, 1/2, 0)": [70, 98, 99, 101, 102, 102, 114, 166, 170, 202, 210, 211, 217, 224, 225]}, "dispersion_cm-1": {"(ζ, 0, 0)": {"ζ = 0": [0, 0, 0, 35, 35, 113, 113, 118, 145, 190, 206, 230, 230, 239, 239], "ζ = 1/4*": [25, 41, 52, 84, 88, 98, 109, 110, 151, 196, 202, 226, 230, 235, 236], "ζ = 1/2": [53, 57, 77, 86, 90, 99, 129, 139, 147, 204, 211, 217, 221, 232, 233], "ζ = 3/4*": [48, 68, 69, 71, 93, 100, 107, 124, 157, 181, 214, 225, 230, 233, 236], "ζ = 1": [45, 45, 70, 70, 92, 92, 93, 99, 161, 172, 219, 231, 231, 237, 237]}, "(ζ, ζ, 0)": {"ζ = 0": [0, 0, 0, 35, 35, 113, 113, 118, 145, 190, 206, 230, 230, 239, 239], "ζ = 1/8*": [37, 42, 44, 58, 60, 107, 109, 114, 149, 192, 204, 229, 230, 236, 238], "ζ = 1/4*": [60, 69, 75, 95, 103, 104, 105, 106, 157, 194, 198, 225, 227, 229, 236], "ζ = 3/8*": [70, 89, 95, 95, 99, 104, 118, 149, 164, 197, 200, 220, 222, 224, 230], "ζ = 1/2": [70, 98, 99, 101, 102, 102, 114, 166, 170, 202, 210, 211, 217, 224, 225]}, "(0, 0, ζ)": {"ζ = 0": [0, 0, 0, 35, 35, 113, 113, 118, 145, 190, 206, 230, 230, 239, 239], "ζ = 1/4*": [21, 21, 30, 34, 34, 111, 111, 117, 147, 188, 210, 230, 230, 238, 238], "ζ = 1/2": [31, 31, 45, 45, 57, 106, 106, 114, 153, 183, 216, 231, 231, 237, 237], "ζ = 3/4*": [40, 40, 61, 61, 79, 98, 98, 108, 158, 176, 219, 231, 231, 237, 237], "ζ = 1": [45, 45, 70, 70, 92, 92, 93, 99, 161, 172, 219, 231, 231, 237, 237]}}, "density_of_states": {"bin_width_cm-1": 20, "percent_of_modes": [0, 2, 6, 10, 16, 12, 6, 7, 2, 5, 12, 22]}, "mean_frequency_cm-1": 146, "mean_frequency_by_element_cm-1": {"Eu": 97, "Ni": 150, "As": 167}, "debye_temperature_of_the_mean_frequency_K": 280, "widest_gap_cm-1": 0, "zero_point_energy_meV_per_atom": 27.2, "vibrational_free_energy_meV_per_atom": {"50 K": 26, "100 K": 21, "200 K": -1, "298 K": -34, "600 K": -180, "1000 K": -433}, "vibrational_entropy_J_per_K_mol_atoms": {"50 K": 4.8, "100 K": 13.9, "200 K": 28.0, "298 K": 37.2, "600 K": 54.2, "1000 K": 66.9}, "isochoric_heat_capacity_J_per_K_mol_atoms": {"50 K": 9.0, "100 K": 17.3, "200 K": 22.5, "298 K": 23.8, "600 K": 24.6, "1000 K": 24.8}, "isochoric_specific_heat_at_298_K_J_per_g_K": 0.283, "mean_on_site_force_constant_N_per_m": {"Eu": 89, "Ni": 91, "As": 143}, "rms_displacement_along_one_axis_at_298_K_Å": {"Eu": 0.082, "Ni": 0.114, "As": 0.095}, "rms_displacement_along_one_axis_at_0_K_Å": {"Eu": 0.035, "Ni": 0.05, "As": 0.042}, "rms_displacement_by_axis_at_298_K_Å": {"Eu": {"c": 0.086, "perpendicular to c": 0.08}, "Ni": {"c": 0.1, "perpendicular to c": 0.121}, "As": {"c": 0.093, "perpendicular to c": 0.096}}}, "ground_state": {"method": "r²SCAN", "program": "dft", "energy_above_hull_meV_per_atom": 0, "magnetic_order": "antiferromagnetic"}, "notes_on_the_results": {"notes": ["The zone's boundary is listed only where a wave doubles the cell. The softest mode there has 51% of its kinetic energy on Ni and 41% on As, and moves the atoms mostly perpendicular to c. Ni moves furthest.", "The spectrum has no gap wider than 6 cm⁻¹.", "The forces are those of its calculated antiferromagnetic order at 0 K."]}, "run_times": {"this_property": ["r²SCAN single point, 35 runs (spin-polarised): from 15 s (10 atoms, 576 k-points) to 24 min (40 atoms, 144 k-points) on 16 vCPUs, summing to 3.9 h.", "phonopy, phonon spectrum and thermal properties from given force constants (5 atoms): 2 s on 4 vCPUs (Intel Xeon).", "phonopy, phonon density of states from given force constants (5 atoms): 1 s on 4 vCPUs (Intel Xeon).", "phonopy, phonon dispersion from given force constants (5 atoms): 1 s on 4 vCPUs (Intel Xeon).", "Together these used 63 vCPU-hours."]}}